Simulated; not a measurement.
{"step": "Rh(EtCp)(cod)* → Rh(cyclo[CH2CH2CHCHCH2CHCHCH])(EtCp)* + H*", "covered_by": "NH*, 14 in the cell, or 7.9 a nm²", "abbreviations": {"EtCp": "ethylcyclopentadienyl, C7H9", "cod": "1,5-cyclooctadiene, C8H12"}, "face": "Rh(211)", "about": "Part of a network of reactions for the thermal atomic layer deposition of Rh on itself. The slab was cut from the crystal at rev-vdW-DF2's lattice (a = 3.811 Å), and is 8.4 Å thick, with its lowest 50% of atoms held. It has (111) terraces three atoms wide, between (100) steps. In rev-vdW-DF2's tests of this slab with Cl, CO and an adatom, a finer k-mesh than the energies' moved an energy of adsorption by up to 0.02 eV (1.3%), a wider cell (where the site was the same) by 0.006 eV (0.4%), and more held layers by 0.03 eV (1.7%), where the percentages are of those energies' mean size. The clean slab has no moment in rev-vdW-DF2, but r²SCAN+rVV10 has a magnetic state that is 2 meV an atom lower, which isn't used.", "method": "Plane-wave PAW DFT in our DFT code. rev-vdW-DF2 made the structures and vibrations, from starts that learned potentials proposed, and r²SCAN+rVV10, optB88-vdW and RPBE are single points on those structures. optB88-vdW is close kin to rev-vdW-DF2, so their agreement shows little. RPBE has no dispersion, so it binds large fragments too weakly, to the slab and to each other. A star marks what is adsorbed. Energies are electronic, with no zero-point energy unless they say so. PET-MAD ran with D3 dispersion. The slab is Rh120, with its lowest 60 atoms held, in a cell of 1.78 nm² by 30 Å, with a dipole correction. Its k-mesh is 2×2 shifted for structures and 2×2 shifted for energies, which are extrapolated from a Gaussian smearing of 0.2 eV. Each energy had a search for lower electronic states. rev-vdW-DF2's also tested for a magnet, and the other methods have spin only where it found one. In a bond or a structure the slab's atoms are marked (s) and the layer's (l), and z is from the slab's highest atom under the layer alone. Atoms count as bonded within 1.22 times the sum of their covalent radii plus 0.1 Å, and hollows of different stacking aren't told apart. Wavenumbers are with the slab held still, so by the reduced mass the stretch of a bond to one of its atoms is too low, by up to about half where that atom is much the lighter. The layer is held still too, so the stretch of a heavy atom's bond to one of its light atoms can be several times too low. The layer's copies are spectators, and whatever the equation names is added to them. Every structure has that same count, which stay whole on the slab but are arranged anew, and its energy is taken against the layer alone, as its own search arranged it, which needn't be the lowest way. What is added can squeeze the spectators into the rest of a small cell, which can cost more than on a wide face at this coverage. Only a metal atom that is added, bare or in a complex, may bond to spectators, and not if one of its ligands is their like. Any other bond to one counts as another species, and so as another step. Whether such a layer would form, or last at a process's temperature, isn't tested here. Each reactant and product is at its lowest found, in a cell of its own with the whole layer. But Rh(EtCp)(cod)* was sought by landing the free molecule, so a lower form may lie behind a barrier. A path may pass through such a form, and the values still count from the given one.", "the_layer_alone_in_rev-vdW-DF2": {"copies_by_their_bonds": {"N to 3 Rh": 10, "N to 4 Rh": 4}}, "search": "The learned potential PET-MAD began 18 scans and 40 guesses with the bonds half made, tried tops in 112 further arrangements of the spectators, and refined the lowest. A further search put DFT's top on the clean face among the spectators. DFT tried only the lowest few paths, and a lower one may exist. Moves between sites, of the spectators too, are taken to be faster than the step.", "known_errors": ["Against 15 barriers of small molecules on Ru, Rh, Ir and NiAl, derived from measurements (three are those of functionals that match molecular beams, one of them RPBE), the mean absolute error was 0.41 eV (46% of the mean size) in rev-vdW-DF2, 0.50 (55%) in r²SCAN+rVV10, 0.35 (39%) in optB88-vdW and 0.16 (18%) in RPBE. On average rev-vdW-DF2 put the 7 from the gas 0.56 eV (77%) too low, the 5 splittings on the surface 0.29 eV (31%) too low and the 3 recombinations 0.28 eV (22%) too high. In rev-vdW-DF2, 29 differences between them of over 0.2 eV (0.87 on average) were 58% off, and 86% had the right sign. So rev-vdW-DF2 missed our pass mark (0.2 eV and 25%, with differences under 50% off and 85% right in sign). RPBE met it. Trends between faces are barely tested. No measured case had a halogen, a precursor or a large ligand, or was on Mo or a silicide.", "In all 26 whole reactions that were checked against tabulated enthalpies (of metal halides, carbonyls and RuO₄), all four methods put the way from the gaseous precursor to the film too far uphill, by a mean 1.6 to 1.9 eV a molecule (47% to 57% of the mean size). Their spread doesn't show this error, and how it's shared among the steps is unknown.", "That check is of clean faces. Among spectators only two values were checked, water's binding among O on Ru and CO's barrier to burning among O on Rh (with 0.44 of a layer, against the measured 0.5), and the mean absolute error was 0.18 eV (20% of the mean size) in rev-vdW-DF2, 0.33 (37%) in r²SCAN+rVV10, 0.18 (21%) in optB88-vdW and 0.27 (30%) in RPBE. These are too few for a pass.", "A lower arrangement may exist. A fragment that is no step's reactant has seldom had such a start.", "Of 161 random states and tops on covered faces, a search twice as long from another seed found one lower by over 0.1 eV for 29 (18%), by 1.12 eV at most, and only a higher one for 25. It found one for 1 of the 2 that had none.", "In 14 random cases with no spin in the narrower cells, VASP's r²SCAN+rVV10 gave the saddles' heights over their two ends within 0.008 eV of this program's on average (1.0% of their mean size), and 0.04 eV at worst."], "outcome": "The top is a saddle that was converged on DFT's forces, with a negative curvature along its mode. DFT relaxations from its two sides gave the structures before and after it. Those could stop at 0.05 eV/Å, so either may be a shelf and no true minimum.", "top_above_the_reactants_eV": {"covered": {"rev-vdW-DF2": 1.03, "r²SCAN+rVV10": 0.95, "optB88-vdW": 1.09}, "clean": {"rev-vdW-DF2": 0.49, "r²SCAN+rVV10": 0.53, "optB88-vdW": 0.55, "RPBE": 0.51}}, "top_above_the_free_molecule_eV": {"covered": {"rev-vdW-DF2": 0.06, "r²SCAN+rVV10": -0.3, "optB88-vdW": -0.07, "RPBE": 2.06, "range": "2.36 eV, 379% of their mean size (0.36 eV without RPBE)", "signs": "differ"}, "clean": {"rev-vdW-DF2": -2.75, "r²SCAN+rVV10": -3.36, "optB88-vdW": -2.62, "RPBE": 0.81}}, "rise_of_the_top_from_the_clean_face_eV": {"rev-vdW-DF2": 2.81, "r²SCAN+rVV10": 3.06, "optB88-vdW": 2.55, "RPBE": 1.24, "range": "1.82 eV, 75% of their mean size (0.51 eV without RPBE)", "signs": "agree"}, "rates": {"about": "By transition-state theory, at kT/h over the highest in free energy of the top and the two sides, with no tunnelling, diffusion or count of equivalent paths. Where two fragments meet, a constant is per site, and is to be multiplied by both coverages. The adsorbate's atoms vibrate harmonically on a rigid slab, with imaginary modes and those under 50 cm⁻¹ raised to that, which understates the entropy of what is loosely bound. They leave out the layer's own vibrations and the entropy of its arrangements. The products apart have no energy here, so no rise to them is counted.", "°C": [200, 300, 400], "forward": {"rev-vdW-DF2_zero_point_change_to_the_top_eV": -0.18, "rev-vdW-DF2_prefactor_over_the_top_at_300_°C_per_s": "2.2e+12", "log10_rate_constant_per_s": {"rev-vdW-DF2": [3.3, 4.9, 6.1], "r²SCAN+rVV10": [4.1, 5.6, 6.6], "optB88-vdW": [2.6, 4.3, 5.6], "RPBE": [-1.2, 1.2, 2.9], "range": [5.3, 4.4, 3.7], "range_without_RPBE": [1.5, 1.3, 1.0]}}, "from_the_gas": {"about": "Of an ideal gas that is trapped at every collision, and then either leaves or takes this step, on 15 sites a nm². It assumes a free way to where the path begins, which may be a ready hole in the layer, so the real chance may be orders of magnitude lower.", "collisions_per_site_and_s_at_10_Pa": [4600.0, 4200.0, 3900.0], "log10_chance_per_collision_if_the_way_in_is_free": {"rev-vdW-DF2": [-5.3, -5.3, -5.2], "r²SCAN+rVV10": [-1.5, -2.1, -2.5], "optB88-vdW": [-3.9, -4.2, -4.3], "RPBE": [-26.5, -22.8, -20.2], "range": [25.0, 20.7, 17.7], "range_without_RPBE": [3.8, 3.2, 2.7]}}}, "in_rev-vdW-DF2": {"apart": {"Rh(EtCp)(cod)*": "no bond to the slab"}, "along_the_path": {"before": {"eV_against_the_top_on_the_structures_mesh": -0.71, "parting_C35–H36_Å": 1.11, "bonded": "no bond to the slab"}, "top": {"eV_against_the_top_on_the_structures_mesh": 0.0, "parting_C35–H36_Å": 1.58, "bonded": "C to 1 Rh; H to 2 Rh"}, "after": {"eV_against_the_top_on_the_structures_mesh": -0.42, "parting_C35–H36_Å": 2.51, "bonded": "C to 1 Rh; H to 2 Rh"}}, "at_the_top": {"bonds_to_the_slab_Å": {"C35–Rh(s)": [2.29], "H36–Rh(s)": [1.67, 1.93]}, "own_bonds_Å": {"C2–C6": 1.53, "Rh1–C9": 2.3, "C6–C9": 1.5, "Rh1–C10": 2.23, "C9–C10": 1.44, "Rh1–C12": 2.29, "C10–C12": 1.44, "Rh1–C14": 2.29, "C12–C14": 1.41, "Rh1–C16": 2.26, "C9–C16": 1.43, "C14–C16": 1.44, "Rh1–C18": 2.14, "Rh1–C20": 2.12, "C18–C20": 1.43, "C20–C22": 1.52, "C22–C25": 1.54, "Rh1–C28": 2.12, "C25–C28": 1.53, "Rh1–C30": 2.12, "C28–C30": 1.43, "C30–C32": 1.52, "C18–C35": 1.51, "C32–C35": 1.54}, "bader_charge_e": -0.16, "bader_charges_e": {"Rh1": 0.47, "C2": 0.03, "C6": 0.07, "C9": -0.07, "C10": -0.12, "C12": -0.09, "C14": -0.09, "C16": -0.13, "C18": -0.09, "C20": -0.08, "C22": 0.05, "C25": 0.06, "C28": -0.09, "C30": -0.08, "C32": 0.05, "C35": -0.09}, "work_function_eV": {"the_layer_alone": 3.48, "with_it": 3.46}, "wavenumbers_cm-1": "781i 28 32 51 58 65 81 97 118 128 148 162 191 220 224 237 276 294 311 324 345 373 401 415 428 471 494 533 569 575 580 606 635 689 734 761 764 772 794 811 820 822 834 844 853 873 877 891 920 929 953 967 968 994 1003 1019 1033 1039 1054 1059 1077 1083 1144 1157 1173 1190 1192 1209 1223 1248 1250 1278 1286 1302 1308 1329 1338 1340 1359 1374 1386 1400 1414 1422 1425 1431 1432 1448 1453 1465 1681 2863 2865 2890 2901 2928 2928 2933 2945 2966 2972 2980 2991 2994 2999 3005 3023 3072 3121 3133 3148", "to_the_nearest_spectators_Å": ["H17–H(l) 2.15", "H24–H(l) 2.17", "H4–H(l) 2.22"], "structure_Å": "Rh1 0.00 0.00 4.12; C2 -1.09 3.72 3.53; H3 -1.36 4.64 2.99; H4 -0.08 3.43 3.22; H5 -1.05 3.97 4.60; C6 -2.11 2.61 3.26; H7 -2.17 2.40 2.17; H8 -3.12 2.98 3.52; C9 -1.87 1.34 4.00; C10 -1.41 1.20 5.36; H11 -1.08 2.01 6.01; C12 -1.57 -0.17 5.78; H13 -1.33 -0.57 6.76; C14 -2.03 -0.90 4.66; H15 -2.22 -1.97 4.62; C16 -2.19 0.01 3.56; H17 -2.59 -0.25 2.58; C18 1.01 -0.47 2.30; H19 0.30 -0.30 1.48; C20 0.85 -1.65 3.08; H21 0.05 -2.34 2.78; C22 1.97 -2.30 3.86; H23 1.53 -3.09 4.49; H24 2.69 -2.81 3.18; C25 2.72 -1.30 4.77; H26 3.06 -1.82 5.68; H27 3.64 -0.94 4.28; C28 1.84 -0.11 5.16; H29 1.65 -0.02 6.23; C30 1.79 1.10 4.40; H31 1.57 2.02 4.97; C32 2.55 1.35 3.11; H33 3.62 1.54 3.30; H34 2.15 2.29 2.68; C35 2.37 0.18 2.13; H36 2.61 1.26 1.00; H37 3.17 -0.56 2.29; Rh(s) 2.62 0.04 -0.14; Rh(s) 2.01 2.69 -0.15; H(l) -1.96 0.56 0.69; H(l) 1.83 -4.09 1.66; H(l) -0.05 2.03 1.49"}}, "notes": ["Rh(EtCp)(cod)* is bound differently on the clean face (Rh to 5 Rh; C to 1 Rh (×5)), so the two faces' values are of unlike states.", "The two faces' tops are bound in unlike ways, so their difference includes a change of path.", "In RPBE the reactant lies above the free molecule at this structure, so barriers and rates from that state mean little there."], "doubts": ["The barrier to getting through the layer from the gas has no estimate here, and may be what limits this step.", "Some of these results are doubtful; see the notes after them."], "notes_on_the_results": {"doubts": ["Rh(EtCp)(cod)* on the clean face has a ring that lies on the slab, and holds its Rh by only one carbon, so it's well on the way to splitting.", "In rev-vdW-DF2 1 of 5 starts of Rh(EtCp)(cod)* on the clean face didn't stay as they were. The lowest of those became Rh(cod)* + (EtCp)*, 1.08 eV below the given state, which may be short-lived."]}, "run_times": ["a search for a fragment's layers with the learned potential PET-MAD (200 atoms): 6,459 s on 16 vCPUs (Intel Xeon).", "anneals by molecular dynamics, and relaxations with a learned potential, and not DFT (148 atoms): 104 s on one shared H100.", "relaxations with a learned potential, and not DFT (148 atoms): 1 s on one shared H100.", "rev-vdW-DF2 relaxation of a slab in our DFT code, 4 runs (148 atoms): 178 to 219 s each on 16 vCPUs (AMD EPYC).", "rev-vdW-DF2 single point on a slab in our DFT code, with a search for lower electronic states, 4 runs (148 to 185 atoms): 140 to 2,606 s each on 16 vCPUs (AMD EPYC, Intel Xeon).", "a search for a fragment's poses with the learned potential PET-MAD (157 atoms): 3,440 s on 16 vCPUs (AMD EPYC).", "a search for a step's saddles with the learned potential PET-MAD, 3 runs (157 to 185 atoms): 745 to 2,939 s each on 16 vCPUs (AMD EPYC, Intel Xeon).", "a search for a fragment's poses among spectators with the learned potential PET-MAD (185 atoms): 3,024 s on 16 vCPUs (Intel Xeon).", "rev-vdW-DF2 search for a saddle and its ends in our DFT code, with the learned potential PET-MAD choosing the steps, 2 runs (185 atoms): 2,212 to 3,892 s each on 16 vCPUs (Intel Xeon).", "r²SCAN+rVV10 single point on a slab in our DFT code, with a search for lower electronic states, 2 runs (148 to 185 atoms): 606 to 708 s each on 16 vCPUs (Intel Xeon).", "optB88-vdW single point on a slab in our DFT code, with a search for lower electronic states, 2 runs (148 to 185 atoms): 134 to 209 s each on 16 vCPUs (AMD EPYC, Intel Xeon).", "RPBE single point on a slab in our DFT code, with a search for lower electronic states, 2 runs (148 to 185 atoms): 124 to 284 s each on 16 vCPUs (AMD EPYC, Intel Xeon).", "rev-vdW-DF2 force constants of an adsorbate by finite differences in our DFT code, 7 runs (185 atoms): 1,826 to 3,244 s each on 16 vCPUs (AMD EPYC, Intel Xeon)."]}